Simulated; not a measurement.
{"material": "amorphous SiO₂/largely crystalline HfO₂ with an oxide layer of 50% Ag and 50% Sn", "family": "dipole layers between amorphous silica and largely crystalline hafnia", "design": {"dopant": "Ag", "codopant": "Sn", "share": 50}, "added_cations_1e14_per_cm2": {"Ag": 3.63, "Sn": 3.63}, "method": "Learned potentials made this structure. NEP89 quenched the two films, and PET-MAD relaxed them, and then, with every mass set to 25 u, melted the middle of the stack at 5000 K, held it at 3200 K for 4.5 ps, cooled it to 1400 K in 9 ps and then to 100 K, and relaxed it. r²SCAN at 500 eV (PAW, Γ point, dipole correction) then relaxed it for up to 12 steps, towards 0.12 eV/Å. Atoms tagged 0 stayed where the potentials put them, and those tagged 2 moved as one body. The undoped stacks' and crystalline oxides' values were calculated beforehand in the DFT code, with the same PAW files. A threshold shift is the vacuum step of a blank, which is the same stack with a layer of HfO₂, less this stack's.", "check_against_measurements": "This method missed its check: for six elements, differences between mean shifts were 0.32 V off, where 0.25 was allowed and predicting no change gives 0.44. That supports a large change's direction, and not its size. The other quantities are unchecked. No measured shift was compared for Ag. No measured shift was compared for Sn.", "limits": "There is no silicon channel, gate metal or fixed charge, and the layer was put at the interface by hand. The potentials have no explicit long-range electrostatics. PET-MAD's energies favour large dipoles more than r²SCAN's do, so it probably exaggerates differences between layers. The slab's free faces can set its gap. The melt's height is fixed by an assumed volume for each oxide, which the added thickness mostly repeats.", "note": "This is one small glass. Its step scatters from glass to glass by 0.6 to 1.2 V, depending on the layer, so only the mean of many is a prediction. A state's shares are as the DFT code divides it among the atoms, and another division would give other shares.", "zero_of_the_shifts": "The blank only adds HfO₂ to HfO₂, which should shift nothing, yet its vacuum step lies 0.26 ± 0.05 V from that of the stack with no layer, for an unknown cause. So the zero of these shifts is unsure by about that much, and those from the blank were mostly more negative than the measured ones.", "threshold_shift_of_all_cells_V": {"mean": -0.548, "standard_error": 0.089, "cells": 108, "mean_from_the_stack_with_no_layer": -0.274}, "r2SCAN": {"vacuum_step_hafnia_less_silica_eV": 0.496, "slab_gap_eV": 1.585, "highest_filled_state_shares": {"Si": 0.0, "O": 0.41, "Hf": 0.04, "Sn": 0.0, "Ag": 0.55}, "lowest_empty_state_shares": {"Si": 0.02, "O": 0.49, "Hf": 0.02, "Sn": 0.29, "Ag": 0.18}, "threshold_shift_V": -1.869, "largest_force_left_eV_per_angstrom": 0.091, "dopants": {"Ag": {"effective_coordination_number": 3.17, "oxygen_bond_angstrom": 2.283, "share_of_its_oxygens_on_Si": 0.31, "share_of_its_oxygens_on_Hf": 0.69}, "Sn": {"effective_coordination_number": 4.42, "oxygen_bond_angstrom": 1.996, "share_of_its_oxygens_on_Si": 0.4, "share_of_its_oxygens_on_Hf": 0.53}}, "Si_O_Si_bridges": 43, "oxygens_on_one_Si": 10, "O_O_bonds": 0}, "structure_from_the_learned_potentials": {"cell_angstrom": [10.5, 10.5, 29.0], "elements": "Si Si Si O Si O Si O O O O Si Si Si Si O O Si O Si Si O O Si O Si O O Si O O Si O Si O Si Si O Si Si Si O O O O O O O O Si O O O O Si O O O O O O O O O O O O O O O O O O Hf Hf O O O O O O O O O Hf O O O O O O O O Hf O O O Hf O Hf O O Hf O Hf Hf Hf O O O Hf O O Hf Hf O O Hf O O Hf Hf O O O Hf Hf O O Hf Hf O Hf O O O O Hf Hf O O Hf O O Sn Ag O O O O Sn O O O Sn Ag Ag O O Ag Sn O", "tags": "101111000111011101011101101001101000010001110000010101001001000001010111211112112111222122212111221211221122222222112222112121111211212112121221111111111111111111", "positions_angstrom": [[3.07, 6.961, 11.538], [4.583, 10.281, 6.326], [5.62, 5.827, 11.207], [3.102, 6.668, 9.934], [5.743, 0.426, 12.375], [8.598, 3.6, 10.212], [7.96, 3.932, 8.711], [3.571, 0.845, 5.568], [2.392, 4.998, 7.83], [1.759, 0.493, 12.299], [5.902, 6.773, 9.901], [8.455, 6.029, 11.834], [2.43, 1.911, 6.085], [2.773, 9.824, 12.878], [4.664, 2.847, 10.746], [2.784, 0.726, 9.943], [4.439, 0.126, 7.928], [2.003, 1.579, 11.121], [9.932, 1.533, 7.584], [6.425, 0.253, 15.344], [9.437, 2.323, 10.875], [2.492, 9.499, 14.426], [4.771, 2.489, 9.106], [9.884, 8.382, 12.573], [5.04, 4.399, 10.804], [3.667, 1.329, 8.73], [4.602, 6.72, 12.086], [2.744, 3.464, 5.656], [8.448, 7.494, 6.882], [8.523, 7.454, 12.636], [2.669, 8.469, 11.949], [3.612, 7.319, 6.613], [8.049, 4.3, 14.728], [7.721, 10.218, 6.144], [0.664, 5.128, 5.964], [2.115, 6.365, 8.661], [6.062, 6.389, 8.351], [5.662, 1.838, 11.519], [2.249, 4.91, 6.205], [8.604, 1.15, 8.438], [9.87, 1.815, 5.98], [3.148, 2.729, 11.368], [10.208, 8.355, 10.909], [8.684, 6.373, 10.25], [9.361, 3.34, 5.643], [0.924, 1.578, 5.515], [7.606, 2.42, 8.253], [9.434, 7.773, 8.16], [8.337, 8.736, 5.842], [9.882, 7.303, 9.665], [4.711, 6.505, 7.491], [0.45, 6.977, 18.348], [7.852, 10.403, 7.757], [9.006, 2.162, 12.398], [9.651, 4.77, 6.386], [9.295, 4.494, 7.959], [0.662, 6.381, 9.346], [6.132, 10.405, 5.799], [3.072, 6.178, 5.556], [3.979, 0.891, 17.411], [4.128, 8.732, 6.026], [7.008, 7.414, 7.576], [8.808, 6.131, 6.052], [6.715, 4.896, 8.341], [2.352, 7.602, 7.622], [7.697, 9.714, 15.644], [8.712, 0.802, 5.401], [9.595, 5.023, 12.378], [2.51, 1.845, 7.712], [8.975, 0.997, 9.992], [6.956, 5.512, 12.037], [0.592, 2.327, 10.765], [8.614, 1.743, 23.526], [4.081, 5.299, 18.023], [9.495, 8.246, 18.114], [9.779, 9.07, 19.919], [4.846, 8.619, 20.028], [8.584, 3.494, 21.571], [6.467, 9.71, 11.656], [7.342, 2.198, 19.083], [0.93, 8.729, 23.599], [7.44, 5.448, 19.49], [5.343, 7.017, 17.813], [2.379, 4.908, 19.34], [4.739, 5.232, 22.056], [8.618, 8.736, 23.535], [8.582, 10.483, 21.579], [10.168, 4.897, 19.929], [5.859, 3.485, 21.759], [3.369, 1.736, 23.538], [8.587, 6.994, 21.57], [2.081, 0.886, 19.425], [0.614, 6.988, 21.77], [2.709, 2.894, 19.594], [6.4, 1.568, 16.233], [6.022, 0.162, 18.741], [3.37, 8.727, 23.526], [7.328, 6.985, 23.152], [2.417, 5.605, 16.886], [9.994, 5.24, 22.057], [6.41, 6.659, 15.324], [1.058, 2.957, 18.241], [7.323, 3.489, 23.152], [3.335, 6.965, 21.578], [6.537, 8.105, 16.589], [3.999, 10.316, 19.286], [9.994, 8.735, 22.069], [3.329, 10.488, 21.581], [3.33, 3.476, 21.572], [3.368, 5.223, 23.532], [9.995, 1.737, 22.064], [0.928, 1.738, 23.594], [0.925, 5.237, 23.59], [7.326, 10.487, 23.16], [0.719, 5.015, 18.146], [4.834, 5.538, 19.903], [0.607, 3.487, 21.773], [2.079, 10.483, 23.169], [6.179, 8.733, 23.583], [0.608, 10.484, 21.786], [7.996, 0.161, 19.474], [5.62, 2.148, 17.953], [6.174, 5.236, 23.581], [7.46, 8.582, 18.782], [8.615, 5.244, 23.523], [6.291, 7.026, 19.646], [3.02, 10.09, 16.326], [9.172, 4.373, 17.51], [9.68, 1.651, 19.86], [2.078, 6.979, 23.163], [7.528, 5.155, 16.386], [4.477, 1.793, 19.952], [4.738, 1.737, 22.062], [5.227, 9.641, 15.72], [6.176, 1.742, 23.585], [1.15, 0.403, 16.523], [10.307, 8.559, 16.222], [4.746, 8.731, 22.059], [8.522, 3.85, 19.42], [5.854, 10.486, 21.775], [4.221, 0.003, 12.743], [2.078, 3.483, 23.16], [5.86, 6.981, 21.761], [3.885, 3.316, 18.058], [0.423, 1.066, 18.326], [6.468, 9.452, 9.543], [9.759, 9.763, 13.363], [5.997, 4.258, 17.284], [2.248, 5.728, 12.174], [6.449, 0.736, 13.804], [9.361, 3.048, 14.096], [3.007, 9.03, 17.942], [9.25, 10.48, 17.81], [8.214, 6.978, 17.05], [0.747, 5.559, 13.356], [6.293, 8.094, 13.411], [1.47, 7.176, 15.809], [9.378, 1.598, 15.362], [0.636, 3.951, 14.413], [2.284, 7.508, 19.642], [9.788, 10.215, 15.366], [0.469, 7.494, 13.433]]}, "structure_after_r2SCAN": {"cell_angstrom": [10.5, 10.5, 29.0], "elements": "Si Si Si O Si O Si O O O O Si Si Si Si O O Si O Si Si O O Si O Si O O Si O O Si O Si O Si Si O Si Si Si O O O O O O O O Si O O O O Si O O O O O O O O O O O O O O O O O O Hf Hf O O O O O O O O O Hf O O O O O O O O Hf O O O Hf O Hf O O Hf O Hf Hf Hf O O O Hf O O Hf Hf O O Hf O O Hf Hf O O O Hf Hf O O Hf Hf O Hf O O O O Hf Hf O O Hf O O Sn Ag O O O O Sn O O O Sn Ag Ag O O Ag Sn O", "tags": "101111000111011101011101101001101000010001110000010101001001000001010111211112112111222122212111221211221122222222112222112121111211212112121221111111111111111111", "positions_angstrom": [[3.052, 6.967, 11.532], [4.583, 10.281, 6.326], [5.614, 5.846, 11.204], [3.104, 6.601, 9.936], [5.688, 0.495, 12.32], [8.595, 3.626, 10.204], [7.96, 3.932, 8.711], [3.571, 0.845, 5.568], [2.392, 4.998, 7.83], [1.69, 0.508, 12.224], [5.902, 6.794, 9.893], [8.451, 6.11, 11.848], [2.43, 1.911, 6.085], [2.736, 9.853, 12.773], [4.645, 2.883, 10.722], [2.777, 0.726, 9.924], [4.439, 0.126, 7.928], [1.98, 1.605, 11.071], [9.932, 1.533, 7.584], [6.282, 0.492, 15.258], [9.45, 2.361, 10.858], [2.438, 9.527, 14.312], [4.771, 2.489, 9.106], [9.772, 8.568, 12.463], [5.034, 4.426, 10.774], [3.667, 1.329, 8.73], [4.581, 6.71, 12.078], [2.744, 3.464, 5.656], [8.448, 7.494, 6.882], [8.459, 7.575, 12.563], [2.712, 8.52, 11.818], [3.612, 7.319, 6.613], [7.829, 4.54, 14.566], [7.721, 10.218, 6.144], [0.664, 5.128, 5.964], [2.115, 6.365, 8.661], [6.062, 6.389, 8.351], [5.668, 1.876, 11.439], [2.249, 4.91, 6.205], [8.604, 1.15, 8.438], [9.87, 1.815, 5.98], [3.128, 2.751, 11.33], [10.1, 8.513, 10.797], [8.716, 6.383, 10.256], [9.361, 3.34, 5.643], [0.924, 1.578, 5.515], [7.606, 2.42, 8.253], [9.434, 7.773, 8.16], [8.337, 8.736, 5.842], [9.878, 7.345, 9.664], [4.711, 6.505, 7.491], [0.213, 7.239, 18.145], [7.852, 10.403, 7.757], [9.086, 2.287, 12.396], [9.651, 4.77, 6.386], [9.295, 4.494, 7.959], [0.671, 6.436, 9.359], [6.132, 10.405, 5.799], [3.072, 6.178, 5.556], [3.783, 1.156, 17.226], [4.128, 8.732, 6.026], [7.008, 7.414, 7.576], [8.808, 6.131, 6.052], [6.715, 4.896, 8.341], [2.352, 7.602, 7.622], [7.537, 9.944, 15.547], [8.712, 0.802, 5.401], [9.611, 5.173, 12.467], [2.51, 1.845, 7.712], [8.96, 1.019, 9.997], [6.964, 5.539, 12.003], [0.593, 2.358, 10.666], [8.321, 2.012, 23.328], [3.846, 5.541, 17.83], [9.259, 8.494, 17.887], [9.443, 9.326, 19.711], [4.591, 8.875, 19.827], [8.291, 3.763, 21.373], [6.414, 9.738, 11.663], [7.102, 2.451, 18.924], [0.636, 8.998, 23.401], [7.197, 5.72, 19.245], [5.108, 7.24, 17.628], [2.13, 5.171, 19.114], [4.446, 5.501, 21.858], [8.325, 9.005, 23.337], [8.288, 10.752, 21.381], [9.911, 5.154, 19.72], [5.565, 3.754, 21.561], [3.075, 2.005, 23.34], [8.294, 7.263, 21.372], [1.841, 1.149, 19.192], [0.321, 7.257, 21.572], [2.449, 3.17, 19.39], [6.23, 1.829, 16.105], [5.796, 0.415, 18.585], [3.077, 8.996, 23.328], [7.035, 7.254, 22.954], [2.18, 5.833, 16.661], [9.701, 5.509, 21.859], [6.137, 6.889, 15.161], [0.817, 3.225, 18.015], [7.03, 3.758, 22.954], [3.042, 7.234, 21.38], [6.304, 8.349, 16.438], [3.772, 10.583, 19.101], [9.701, 9.004, 21.871], [3.036, 10.758, 21.383], [3.036, 3.745, 21.374], [3.075, 5.492, 23.334], [9.702, 2.006, 21.866], [0.634, 2.007, 23.396], [0.632, 5.506, 23.392], [7.033, 10.756, 22.962], [0.437, 5.268, 17.949], [4.585, 5.785, 19.707], [0.313, 3.756, 21.575], [1.786, 10.752, 22.971], [5.886, 9.002, 23.385], [0.314, 10.754, 21.588], [7.781, 0.396, 19.285], [5.385, 2.417, 17.797], [5.88, 5.505, 23.383], [7.194, 8.803, 18.515], [8.322, 5.513, 23.324], [6.025, 7.283, 19.477], [2.834, 10.36, 16.151], [8.921, 4.609, 17.314], [9.443, 1.895, 19.645], [1.785, 7.248, 22.964], [7.284, 5.404, 16.214], [4.216, 2.064, 19.754], [4.444, 2.006, 21.864], [5.058, 9.91, 15.601], [5.882, 2.011, 23.387], [0.954, 0.676, 16.281], [10.147, 8.798, 16.014], [4.453, 9.0, 21.861], [8.255, 4.107, 19.227], [5.56, 10.755, 21.577], [4.152, 0.101, 12.64], [1.785, 3.752, 22.962], [5.567, 7.25, 21.563], [3.634, 3.565, 17.859], [0.193, 1.341, 18.097], [6.646, 9.425, 9.594], [9.568, 9.955, 13.218], [5.754, 4.505, 17.114], [2.179, 5.824, 12.249], [6.37, 0.924, 13.711], [9.234, 3.343, 14.04], [2.788, 9.286, 17.73], [9.06, 10.718, 17.593], [8.026, 7.228, 16.786], [0.732, 5.821, 13.53], [6.205, 8.192, 13.345], [1.316, 7.429, 15.693], [9.15, 1.85, 15.263], [0.476, 4.199, 14.565], [2.021, 7.799, 19.463], [9.595, 10.472, 15.209], [0.438, 7.744, 13.236]]}, "run_times": ["melt and quench of 2 cells with the learned potential PET-MAD, 64 runs (162 atoms): 2,588 to 4,811 s each on 4 vCPUs (AMD EPYC, Intel Xeon).", "r²SCAN relaxation, 127 runs (162 atoms): 123 to 1,212 s each on 16 vCPUs (AMD EPYC, Intel Xeon).", "HSE06 single point, 3 runs (162 atoms): 427 to 565 s each on 16 vCPUs (AMD EPYC)."]}